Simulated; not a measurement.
{"formula": "CeOF", "space_group": "R-3m", "property": "magnetic ground state among collinear orders", "method": {"name": "r²SCAN+U (U = 1 eV on Ce)", "program": "dft", "known_error": "On oxides and halides of Ce and uranium we have tested it on only two measured magnets, which are too few to give its error."}, "notes": ["The moments are spins alone, and a site's is that within a sphere whose radius is about 0.4 of its atom's shortest bond.", "In our tests on UO₂, CeO₂ and CeF₃, the gap in r²SCAN+U was about 1 to 3 eV too narrow (against the measured gaps in Chen and Kaltsoyannis, J. Phys. Chem. C 126, 11426, 2022; Lukens et al., Chemical Science, 2023; and Itoh et al., Journal of Luminescence, 2009)."], "caution": "Some of these results are doubtful; see the notes after them.", "values": {"magnetic_order": "ferromagnetic", "kind_of_order_is_decided_in_this_method": false, "net_moment_μB_per_formula_unit": 1.0, "magnetisation_T": 0.25, "site_moments_μB": {"Ce": 0.94}, "list_of_orders": [{"order": "parallel spins", "energy_meV_per_magnetic_atom": 0}, {"order": "spins opposed in none of the Ce–Ce pairs at 3.80 Å, all at 4.34 Å and all at 4.36 Å", "energy_meV_per_magnetic_atom": 0.1}, {"order": "spins opposed in 1/3 of the Ce–Ce pairs at 3.80 Å, none at 4.34 Å and all at 4.36 Å", "energy_meV_per_magnetic_atom": 0.3}, {"order": "spins opposed in 1/3 of the Ce–Ce pairs at 3.80 Å, all at 4.34 Å and none at 4.36 Å", "energy_meV_per_magnetic_atom": 0.4}, {"order": "spins opposed in all of the Ce–Ce pairs at 3.80 Å, none at 4.34 Å and none at 4.36 Å", "energy_meV_per_magnetic_atom": 1.5}]}, "structure": {"cell": {"a": 4.001, "c": 20.091}, "sites": [["Ce", "6c", 0, 0, 0.2416], ["O", "6c", 0, 0, 0.1227], ["F", "6c", 0, 0, 0.3704]], "relaxed_in": "r²SCAN+U (U = 1 eV on Ce)", "starting_structure": "a calculated one from the Open Quantum Materials Database"}, "ground_state": {"method": "r²SCAN+U", "program": "dft", "energy_above_hull_meV_per_atom": 0}, "notes_on_the_results": {"notes": ["By their coarse meshes of k-points, the list's energies can be several meV off.", "The magnetic order is undecided, since the lowest states are too close to rank with confidence. One of them has opposed spins and no net moment, and the values are for another.", "This is the lowest state found from 13 collinear starts. The list's distances and energies, per Ce, are from rougher runs with fewer k-points, on the structure relaxed from parallel spins. With the full k-points, and relaxed only where that promised a gain, the best other state lies 0.1 meV per Ce higher. In the rougher runs, an opposed order at +0.8 meV per Ce has a gap in r²SCAN+U that is 0.25 eV wider than parallel spins'. The list leaves out further states, from +0.6 up.", "An order of the f orbitals strains the crystal by up to 0.4% and shifts atoms by up to 0.01 Å, which is averaged out in the structure that is given.", "The electrons with a U may settle in several states, and this is the lowest that a search found in this cell. The orbitals with a U have less symmetry than the starting structure, and the atoms were free to follow. The moment on Ce is the spin alone, without the orbital moment, which opposes the spin and is usually larger. A run that starts from free atoms' orbitals, with high parallel spins, ends instead in another insulating state. That lies 2 meV per atom above the lowest state that a search of the orbitals finds, with both on a starting guess that a learned potential had relaxed and DFT hadn't."]}}